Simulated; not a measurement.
{"formula": "RbLiPbF6", "space_group": "P-31c", "property": "effective masses", "method": {"name": "r²SCAN without spin–orbit coupling or phonons, as the bare bands' conductivity masses, averaged over each edge's carriers at 300 K", "program": "The DFT code and BoltzTraP2 26.3.1", "known_error": "We have no test on bands as narrow as its holes', whose masses depend strongly on the functional, and whose real carriers often hop as small polarons, while in our tests the electrons' masses of 12 semiconductors were 8% off HSE06's."}, "notes": ["A carrier's mass is the harmonic mean over directions.", "The distance to the next band is the least at one k-point, among the states within 0.1 eV of the edge.", "Coordinates of k are in the reciprocal axes of the conventional cell.", "The remaining notes are on the crystal's structure and ground state.", "The gap of a halide in r²SCAN is typically 25 to 35% too narrow, by our tests."], "caution": "Some of these results are doubtful; see the notes after them.", "values": {"electron_mass_mₑ": 1.3, "electron_masses_by_direction_mₑ": {"in the ab plane": 1.1, "along c": 1.7}, "electron_density_of_states_mass_mₑ": 1.2, "effective_density_of_conduction_states_at_300_K_per_cm3": 3.5e+19, "conduction_bottom_at": "Γ", "distance_to_the_next_conduction_band_eV": 0.07, "hole_mass_mₑ": 27, "hole_masses_by_direction_mₑ": {"in the ab plane": 22, "along c": 47}, "hole_density_of_states_mass_mₑ": 34, "effective_density_of_valence_states_at_300_K_per_cm3": 4.9e+21, "valence_top_at": "near k = (0.33, 0.33, 0.34)", "distance_to_the_next_valence_band_eV": 0.0}, "structure": {"cell": {"a": 5.459, "c": 12.276}, "sites": [["Rb", "2b", 0, 0, 0], ["Li", "2c", "1/3", "2/3", 0.25], ["Pb", "2d", "2/3", "1/3", 0.25], ["F", "12i", 0.0042, 0.3803, 0.1562]], "relaxed_in": "r²SCAN", "starting_structure": "a calculated one from the Alexandria database"}, "ground_state": {"method": "r²SCAN", "program": "dft", "energy_above_hull_meV_per_atom": 26, "magnetic_order": "none"}, "notes_on_the_results": {"notes": ["A check of the slopes at some points suggests that the interpolation makes the holes about 10% too heavy."]}, "run_times": {"this_property": ["r²SCAN single point with band energies, 4 runs (18 atoms, 48 k-points): from 4 s (bands at 35 k-points) to 44 s (bands at 320 k-points) on 16 vCPUs, summing to 87 s.", "r²SCAN single point with band energies, 2 runs (18 atoms, 48 k-points): 6 s (bands at 1 k-point) and 16 s (bands at 26 k-points) on 4 vCPUs.", "BoltzTraP2, band interpolation and Boltzmann transport (18 atoms, 21 bands, 127 irreducible k-points): 9 s on 4 vCPUs (AMD EPYC).", "Together these used 25 vCPU-minutes."]}}